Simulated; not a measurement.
{"formula": "K2LiTaSe4", "space_group": "Fddd", "property": "relaxed structure and formation energy", "method": {"name": "r²SCAN+rVV10", "program": "dft"}, "notes": ["A learned potential took the relaxation's first steps, and DFT finished it. No distortion of lower symmetry was looked for, except any that an order of spins or orbitals brings, so the crystal may be unstable against one.", "The values with spin–orbit coupling rest on a further run, with no atom moved. All the others leave it out.", "The hull is built from a list of measured and predicted phases of these elements, in the same method. Most of those were relaxed by a learned potential and then loosely by DFT, which in a few left the potential's cell as it was.", "In our tests the cohesive energies of 22 transition metals missed by 0.4 eV per atom on average, and a compound carries its elements' errors in proportion.", "The formation energy is relative to bcc K, bcc Li, bcc Ta and trigonal Se.", "Our list of phases has no other structure of this formula, so none was compared.", "The gap in r²SCAN+rVV10 is typically 20 to 30% too narrow, by our tests."], "values": {"formation_energy_eV_per_atom": -1.275, "energy_above_hull_meV_per_atom": 0, "cohesive_energy_eV_per_atom": 4.1, "band_gap_eV": 2.39, "gap_is_direct": true, "least_direct_gap_eV": 2.39, "density_g_per_cm3": 4.05, "volume_Å3_per_atom": 29.81, "magnetic_order": "none", "formation_energy_with_spin_orbit_eV_per_atom": -1.275, "band_gap_with_spin_orbit_eV": 2.38, "least_direct_gap_with_spin_orbit_eV": 2.38, "dimensions_of_bonding": 3, "is_polar": false, "nearest_neighbours_Å": {"Ta–Se": 2.39, "Li–Se": 2.56, "K–Se": 3.46}, "neighbours": {"K": "8 Se at 3.46 to 3.75 Å", "Li": "4 Se at 2.56 Å [LiSe₄ tetrahedron, angles 99 to 116°]", "Ta": "4 Se at 2.39 Å [TaSe₄ tetrahedron]", "Se": "1 Ta at 2.39 Å, 1 Li at 2.56 Å and 4 K at 3.46 to 3.75 Å"}, "shortest_distances_of_other_pairs_Å": {"Li–Ta": 3.06}, "lowest_mixture_of_other_formulas": [{"formula": "K3TaSe4", "space_group": "Cmc2_1", "share_of_atoms": 0.667, "formation_energy_eV_per_atom": -1.31, "structure_is_from": "our own calculations"}, {"formula": "Li3TaSe4", "space_group": "C2/c", "share_of_atoms": 0.333, "formation_energy_eV_per_atom": -1.181, "structure_is_by_analogy": true}], "energy_above_that_mixture_meV_per_atom": -8}, "structure": {"origin_choice": 2, "cell": {"a": 6.121, "b": 13.35, "c": 23.344}, "sites": [["K", "16g", 0.125, 0.125, 0.4447], ["Li", "8a", 0.125, 0.125, 0.125], ["Ta", "8b", 0.125, 0.125, 0.625], ["Se", "32h", 0.1031, 0.2709, 0.9332]], "relaxed_in": "r²SCAN+rVV10", "before_relaxation": {"source": "a calculated one, made by putting other elements into a structure from the Materials Project or the Crystallography Open Database and relaxing it with the learned potential PET-OMat", "space_group": "Fddd", "origin_choice": 2, "cell": {"a": 6.202, "b": 13.769, "c": 23.874}, "sites": [["K", "16g", 0.125, 0.125, 0.4448], ["Li", "8a", 0.125, 0.125, 0.125], ["Ta", "8b", 0.125, 0.125, 0.625], ["Se", "32h", 0.1024, 0.2731, 0.9322]]}}, "notes_on_the_results": {"notes": ["Through its 4 Se, Li shares edges with 2 Ta. Through its 4 Se, Ta shares edges with 2 Li. That count leaves out K.", "The relaxed crystal is itself among the listed phases, one built by analogy with a form of K₂CuTaSe₄.", "No moments survive from a start with parallel spins.", "The band gap is direct, at Γ. The valence bands are as high at a point near k = (0, 0, 0.63), to within 0.01 eV. Here k is in the reciprocal axes of the conventional cell."], "on_the_method": {"known_error": "On compounds with a large volume per atom in our tests, it missed measured formation enthalpies by 0.06 eV per atom and volumes by 1.7% on average. Its competing phases and elements may have used any of our builds. Put on one zero, their energies agreed within 0.13 meV per atom in nine of ten, but about one magnetic run in fifty ended in another state."}}, "run_times": {"relaxation_and_ground_state": ["The learned potential PET-MAD, first guess at the structure, which DFT may not use (16 atoms): 13 s on 4 vCPUs (AMD EPYC).", "r²SCAN+rVV10 single point, 2 runs (16 atoms): 8 s (15 k-points) and 26 s (20 k-points, spin-polarised) on 4 vCPUs.", "r²SCAN+rVV10 single point (16 atoms, 96 k-points): 7 s on 16 vCPUs (AMD EPYC).", "r²SCAN+rVV10 relaxation (16 atoms, 20 k-points, 6 steps): 6 s on 16 vCPUs (AMD EPYC).", "r²SCAN+rVV10 single point with band energies (16 atoms, 20 k-points, bands at 45 k-points): 7 s on 16 vCPUs (AMD EPYC).", "r²SCAN+rVV10 single point with band energies (16 atoms, 20 k-points, bands at 11 k-points): 12 s on 4 vCPUs (AMD EPYC).", "r²SCAN+rVV10+SOC single point with band energies (16 atoms, 15 k-points, bands at 10 k-points): 8 s on 16 vCPUs (AMD EPYC).", "Together these used 11 vCPU-minutes."]}}